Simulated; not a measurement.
{"formula": "CrTeI", "space_group": "Pmmn", "property": "orbital make-up of the electronic states", "method": {"name": "r²SCAN+rVV10, with Löwdin's projections of the states", "program": "our DFT code", "known_error": "In our tests on 61 crystals, our DFT code and VASP agreed within 0.05 eV on a centre and 1 point on a share nine times in ten, but another choice of orbitals often changes a share by 10 to 60% of itself, and typically moves a centre by 0.1 eV, or by 0.3 for an early metal's d and 0.7 for a metal's p."}, "notes": ["Our DFT code projects the states on free atoms' orbitals, made orthogonal by Löwdin's method, and our own script averages over energy, so counts and shares are approximate.", "A shell's centre is the mean energy of the middle 80% of its filled states, over all its element's atoms, and its marks are the means around their 10% and 90% points. Its count includes its share of the bonds, so a formally empty shell has one too.", "Energies are from the Fermi level, and states are counted down to −17 eV. A shell may have gaps between its marks, so its centre is a mean and needn't be a level. Weight in a distant band can pull a mark far out, and the centre too.", "Densities of states are of both spins, and are converged to about 5%, except beside narrow peaks and in dips. Those at the Fermi level are averaged over about 0.1 eV, so beside a steep edge they take in its tail.", "The rest of the states lies in shells that aren't named, such as most elements' outer s, or in no orbital, as between the atoms. Most metals' empty p shells aren't projected on, so their neighbours' counts and shares take in part of that weight.", "These states are calculated without spin–orbit coupling, which would split I 5p and Te 5p.", "The remaining notes are on the crystal's structure and ground state.", "Without a U, r²SCAN+rVV10 can turn an insulating oxide or halide with moments into a metal.", "r²SCAN+rVV10 can give a metal moments that are too large, or that the real one lacks, and can choose the wrong order.", "r²SCAN's large moments on Cr made several metals' volumes over 5% too large in our tests."], "caution": "The crystal's structure or ground state is in some doubt; see the notes after the results.", "structure": {"origin_choice": 2, "cell": {"a": 3.92, "b": 5.46, "c": 8.436}, "sites": [["Cr", "2a", 0.25, 0.25, 0.1378], ["Te", "2b", 0.25, 0.75, 0.0865], ["I", "2b", 0.25, 0.75, 0.6371]], "relaxed_in": "r²SCAN+rVV10", "starting_structure": "a calculated one, made by putting other elements into a structure from the Materials Project or the Crystallography Open Database and relaxing it with the learned potential PET-OMat"}, "values": {"filled_shells": {"Cr 3d": {"electrons_per_atom": 4.8, "centre_eV": -2.22, "lower_mark_eV": -4.1, "upper_mark_eV": -1.1}, "Te 5s": {"electrons_per_atom": 1.8, "centre_eV": -11.15, "lower_mark_eV": -11.9, "upper_mark_eV": -8.8}, "Te 5p": {"electrons_per_atom": 4.4, "centre_eV": -2.75, "lower_mark_eV": -4.8, "upper_mark_eV": -0.9}, "I 5p": {"electrons_per_atom": 5.3, "centre_eV": -2.64, "lower_mark_eV": -4.3, "upper_mark_eV": -1.0}}, "states_at_the_fermi_level_per_eV_per_atom": 0.15, "mean_states_per_eV_per_atom_in_ranges_from_the_fermi_level": {"−1.5 to 0 eV": 0.74, "−0.3 to 0 eV": 0.12, "0 to 0.3 eV": 0.2, "0 to 1.5 eV": 0.24}, "shares_at_the_fermi_level_percent": {"Cr 3d": 55, "Te 5p": 23, "I 5p": 13, "Te 5s": 6, "the rest": 3}, "states_at_the_fermi_level_per_eV_per_atom_of_its_element": {"Cr 3d": 0.25, "Te 5s": 0.029, "Te 5p": 0.11, "I 5p": 0.058}}, "ground_state": {"method": "r²SCAN+rVV10", "program": "our DFT code", "energy_above_hull_meV_per_atom": 15, "magnetic_order": "ferromagnetic", "kind_of_order_is_decided_in_this_method": false}, "notes_on_the_results": {"notes": ["Within 1.5 eV of the Fermi level the density of states, per eV and atom and averaged over about 0.1 eV, is highest (1.55) at the lower end of that range. Within 1.5 eV of the Fermi level it is lowest (0.095) at −0.10 eV.", "The remaining notes are on the crystal's structure and ground state.", "The crystal lies 15 meV per atom above another structure of this formula, one from our own calculations in space group F-43m.", "The magnetic order is undecided, since the lowest states are too close to rank with confidence.", "Spin–orbit coupling takes the ground state's density of states at the Fermi level from 0.15 to 0.20 per eV per atom."]}, "run_times": {"this_property": ["Our DFT code, r²SCAN+rVV10 single point with density of states (6 atoms, 315 k-points, 1,632-point k-mesh for the density of states, spin-polarised): 22 s on 16 vCPUs (AMD EPYC)."]}}